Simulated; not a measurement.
{"formula": "(NH4)2NaFeF6", "space_group": "Fm-3m", "property": "band gap", "method": {"name": "HSE06, without phonons or spin–orbit coupling", "program": "dft", "known_error": "In our tests on 44 magnetic insulators of 3d metals, HSE06 missed the measured gap, mostly an edge of absorption, by 0.7 eV on average, and was usually too wide."}, "notes": ["Whether the gap is direct is judged in the zone of the magnetic cell, which is twice as large as the crystal's primitive cell and folds its bands.", "Excitations within a partly filled d shell can absorb light far below this gap.", "The remaining notes are on the crystal's structure and ground state.", "r²SCAN+U can choose the wrong magnetic order, or give one to a crystal that really has none."], "structure": {"cell": {"a": 8.525}, "sites": [["Na", "4a", 0, 0, 0], ["Fe", "4b", 0.5, 0.5, 0.5], ["N", "8c", 0.25, 0.25, 0.25], ["H", "32f", 0.3191, 0.3191, 0.3191], ["F", "24e", 0.2727, 0, 0]], "relaxed_in": "r²SCAN+U (U = 2.5 eV on Fe)", "starting_structure": "a calculated one from the Materials Project"}, "values": {"band_gap_eV": 5.25, "gap_type": "direct", "least_direct_gap_eV": 5.25, "sizes_of_the_largest_moments_within_atomic_spheres_μB": {"Fe": 4.1}}, "ground_state": {"method": "r²SCAN+U", "program": "dft", "energy_above_hull_meV_per_atom": 5, "band_gap_eV": 3.9, "magnetic_order": "antiferromagnetic"}, "run_times": {"this_property": ["HSE06 single point with band energies (36 atoms, 3×3×3 k-mesh, bands at 5 k-points, spin-polarised): 27 s on 16 vCPUs (AMD EPYC)."]}}